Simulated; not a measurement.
{"formula": "LaCr2P2", "space_group": "I4/mmm", "property": "magnetic ground state among collinear orders", "method": {"name": "r²SCAN", "program": "dft", "known_error": "On metals of V to Ni other than oxides and halides in our tests, it told rightly whether a magnet has a net moment or is an antiferromagnet in 82 of 96, made strong magnets' net moments 14% too large on average, and gave moments to 13 of 22 that have no magnetic order. Its competing phases and elements may have used any of our builds. Put on one zero, their energies agreed within 0.13 meV per atom in nine of ten, but about one magnetic run in fifty ended in another state."}, "notes": ["The moments are spins alone, and a site's is that within a sphere whose radius is about 0.4 of its atom's shortest bond.", "r²SCAN puts the magnetic metals Cr, Fe and Co too low in energy beside many of their compounds, so one that has been made can seem unstable, most of all where that element is among its competing phases.", "Plain r²SCAN's moments in the antiferromagnetic metals that we tested were about right where the measured ones are large, but 1 to 2 μB too high where those are about 2 μB or less. Plain r²SCAN also gives moments, small or large, to many metals that have no magnetic order.", "r²SCAN's large moments on Cr made several metals' volumes over 5% too large in our tests."], "caution": "Some of these results are doubtful; see the notes after them.", "values": {"magnetic_order": "antiferromagnetic", "kind_of_order_is_decided_in_this_method": true, "net_moment_μB_per_formula_unit": 0.0, "site_moments_μB": {"Cr": [2.79, -2.79]}, "list_of_orders": [{"order": "the ground state's order (spins opposed in all of the Cr–Cr pairs at 2.78 Å and none at 5.86 Å)", "energy_meV_per_magnetic_atom": -283}, {"order": "spins opposed in all of the Cr–Cr pairs at 2.78 Å and all at 5.86 Å", "energy_meV_per_magnetic_atom": -266}, {"order": "spins opposed in half of the Cr–Cr pairs at 2.78 Å and none at 5.86 Å", "energy_meV_per_magnetic_atom": -23}, {"order": "spins opposed in half of the Cr–Cr pairs at 2.78 Å and all at 5.86 Å", "energy_meV_per_magnetic_atom": -19.6}, {"order": "parallel spins", "energy_meV_per_magnetic_atom": 0}]}, "structure": {"cell": {"a": 3.928, "c": 11.724}, "sites": [["La", "2a", 0, 0, 0], ["Cr", "4d", 0, 0.5, 0.25], ["P", "4e", 0, 0, 0.3673]], "relaxed_in": "r²SCAN", "starting_structure": "a calculated one from the Alexandria database"}, "ground_state": {"method": "r²SCAN", "program": "dft", "energy_above_hull_meV_per_atom": 20}, "notes_on_the_results": {"notes": ["By their coarse meshes of k-points, the list's energies can be several meV off.", "Spins are opposed in all of the Cr–Cr pairs at 2.78 Å and in none at 3.93 Å. The spins form alternating (100) layers, 2.0 Å apart.", "This is the lowest state found from 18 collinear starts. The list's distances and energies, per Cr, are from rougher runs with fewer k-points, on one structure close to the final one. With the two compared states relaxed and with the full k-points, this state lies 232 meV per Cr below parallel spins. The list leaves out further states, from −7.7 up."]}}